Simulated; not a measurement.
{"formula": "Sr3In5", "space_group": "Cmcm", "property": "surface energy and work function", "of": {"face": "(0 0 1)", "termination": "half a plane of SrIn, with Sr at 2.36 Å beneath it as cut"}, "method": {"name": "r²SCAN on a slab", "program": "dft", "known_error": "In our r²SCAN tests, work functions were 0.2 eV too low on average and up to 0.7 (37 faces of 16 crystals), and five elements' mean surface energies within 21% of measurement; compounds' are untested."}, "notes": ["The surface stress is rough: in our test on one face of a metal, it went from 0.8 to 1.9 N/m with the mesh and the thickness.", "The cut leaves half of one plane on each side, and a face that ends in a whole plane can have very different values.", "The cut breaks 20.1 Sr–In (3.53 to 3.64 Å), 10.0 Sr–Sr (4.08 to 4.35 Å) and 3.3 In–In (2.98 Å) bonds per nm², for the two new faces together.", "The slab is bare and stoichiometric. A learned potential (PET-OMat) chose its cut and starting positions, from which r²SCAN relaxed it. A reconstruction may have been missed, and no other thickness was tried."], "values": {"surface_energy_J_per_m2": 0.75, "work_function_eV": 2.8, "tensile_surface_stress_averaged_over_directions_N_per_m": 0.2, "outer_atoms_move_out_from_slab_middle_A": {"Sr": -0.12, "In": -0.31}}, "structure": {"cell": {"a": 4.981, "b": 12.007, "c": 16.772}, "sites": [["Sr", "4c", 0, 0.1347, 0.25], ["Sr", "8f", 0, 0.412, 0.1091], ["In", "4c", 0, 0.8443, 0.25], ["In", "8f", 0, 0.1162, 0.0333], ["In", "8f", 0, 0.2914, 0.6013]], "relaxed_in": "r²SCAN", "starting_structure": "a calculated one from the Materials Cloud three-dimensional crystals database, as copied in the data set Massive Atomic Diversity", "slab": {"atoms": 32, "thickness_A": 16.8, "surface_cell": {"a": 6.5, "b": 9.58, "gamma": 73.7}}}, "ground_state": {"method": "r²SCAN", "program": "dft", "energy_above_hull_meV_per_atom": 3, "magnetic_order": "none"}, "notes_on_the_results": {"notes": ["Another cut of this face gives 0.64 J/m², as the mean of its two sides."]}, "run_times": {"this_property": ["The learned potential PET-OMat, first guess at the structure, which DFT may not use (16 atoms): 10 s on 4 vCPUs (AMD EPYC).", "The learned potential PET-OMat, screening and relaxations of candidate slabs, 3 runs (at most 112 atoms): from 35 s (1 face) to 5.2 min (14 faces) on 16 vCPUs (AMD EPYC), summing to 6.4 min.", "r²SCAN relaxation in a fixed cell, 4 runs (cell with vacuum, 4 steps): from 33 s (32 atoms, 24 k-points) to 78 s (80 atoms, 9 k-points) on 16 vCPUs (AMD EPYC), summing to 3.5 min.", "r²SCAN single point, 8 runs: from 25 s (16 atoms, 484 k-points) to 2.1 min (80 atoms, 20 k-points, cell with vacuum) on 16 vCPUs (AMD EPYC), summing to 7.7 min.", "Together these used 4.7 vCPU-hours.", "These runs were for 4 cuts of its faces together."]}}